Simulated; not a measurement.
{"formula": "TlF", "space_group": "Pbcm", "property": "lattice thermal conductivity", "of": {"temperature_K": 600}, "method": {"name": "the phonons' Boltzmann equation with three-phonon, four-phonon and isotope scattering, and wave-like tunnelling between branches, on forces from r²SCAN+rVV10", "program": "The DFT code, phono3py 4.13 and FourPhonon 1.3, with our own scripts for the force constants", "known_error": "In our tests near 300 K, some in PBEsol, crystals that were too anharmonic for this method or had imaginary modes came out at 0.3 to 4 times the measured value."}, "notes": ["Wavevectors q are in the reciprocal axes of the conventional cell.", "The vibrations are calculated without spin–orbit coupling, which can shift them with such heavy atoms.", "The remaining notes are on the crystal's structure and ground state.", "Without spin–orbit coupling, the gap in r²SCAN+rVV10 of a halide of Tl or Pb is typically about 10% too narrow.", "With spin–orbit coupling a gap in r²SCAN+rVV10 is usually too narrow, so it needn't be nearer the real one than the gap without."], "caution": "Some of these results are doubtful; see the notes after them.", "values": {"conductivity_W_per_m_K": null}, "structure": {"cell": {"a": 6.051, "b": 5.384, "c": 5.022}, "sites": [["Tl", "4d", 0.2384, 0.0132, 0.25], ["F", "4d", 0.3637, 0.5689, 0.25]], "relaxed_in": "r²SCAN+rVV10", "starting_structure": "a measured one from the Crystallography Open Database"}, "ground_state": {"method": "r²SCAN+rVV10", "program": "dft", "energy_above_hull_meV_per_atom": 0, "magnetic_order": "none"}, "notes_on_the_results": {"notes": ["The conductivity isn't settled, since in displacements as large as thermal motion's at 600 K the cubic forces are 47.7% of the harmonic ones, and we trust force constants of the lattice at rest only up to 30%. The fitted force constants give no imaginary phonon.", "Its phonons' widths are on average 27.0% of their frequencies, counting none as over 100%, where we trust this perturbation theory only up to 8%. Without four-phonon scattering, whose calculated rates are unsure once they are so high, the mean width would be 17.4%. Much of the heat would pass by tunnelling between modes, which this method overestimates in a crystal of weakly bound layers, chains or molecules. The solution itself came to 0.62 W/(m K), as a mean over directions. That and the figures below may be far off, and count as no values. In our tests, crystals that were too anharmonic mostly came out at 0.4 to 0.9 times their measured conductivities, but CuI at 4 times. The force constants were fitted to the forces in 140 randomly displaced supercells, with Born charges found by perturbation theory with r²SCAN.", "By direction, the solution came to 0.45 W/(m K) along a, 0.65 along b and 0.77 along c. The lowest isn't settled, since much of it is tunnelling between modes, which this method overestimates across weakly bound layers or chains.", "The heat capacity is 2.01 MJ/(m³ K). In displacements as large as classical thermal motion's, the cubic forces are 48% of the harmonic ones. The strongest bonds set that figure, which says little of a loosely held atom. Over all the modes, most of which carry little heat, the phonons' widths are on average 27.0% of their frequencies, and would be 17.4% without four-phonon scattering. Four-phonon collisions make 31% of the scattering of those that carry the heat.", "Half of the heat is carried by phonons below 31 cm⁻¹, and nine tenths below 224, in a spectrum that reaches 343. Half is carried by free paths of over 1.9 nm, in modes that hold 4.3% of the heat capacity. Half is carried by phonons that are faster than 1.1 km/s, and half by those that live longer than 2.1 ps. These medians follow whichever modes still carry the heat, so more scattering can raise them.", "By frequency, in steps of 50 cm⁻¹ from zero, the shares of the heat are 70, 11, 4, 5, 4 and 6%, with 1% above 300. By branch, counted from the lowest at each wavevector, the first 6 carry 17, 22, 19, 4, 3 and 3%, and the other 18 together 32%.", "These are the 8 modes with the largest shares of the heat on this mesh of 1,573 wavevectors, each with its number of equivalent wavevectors, its frequency, speed and lifetime, and their joint share: branch 3 at q = (1/11, 0, 0), ×2, 9 cm⁻¹, 1.8 km/s, 35 ps, 1.7%; branch 3 at q = (1/11, 1/11, 1/13), ×8, 18 cm⁻¹, 2.0 km/s, 7.5 ps, 1.5%; branch 3 at q = (0, 1/11, 1/13), ×4, 17 cm⁻¹, 2.2 km/s, 8.5 ps, 1.1%; branch 3 at q = (1/11, 1/11, 0), ×4, 13 cm⁻¹, 1.7 km/s, 13 ps, 1.0%; branch 2 at q = (0, 1/11, 0), ×2, 7 cm⁻¹, 1.3 km/s, 34 ps, 0.9%; branch 3 at q = (0, 1/11, 0), ×2, 10 cm⁻¹, 1.8 km/s, 15 ps, 0.9%; branch 2 at q = (1/11, 1/11, 1/13), ×8, 10 cm⁻¹, 1.1 km/s, 14 ps, 0.9%; branch 2 at q = (1/11, 1/11, 0), ×4, 9 cm⁻¹, 1.2 km/s, 21 ps, 0.8%. The modes nearest Γ also stand for the longer waves that the mesh misses, so their shares, and those of the lowest frequencies, depend on the mesh. The four-phonon rates are sampled at random, so the lifetime and share of a mode that is scattered mostly that way can be far off.", "It would be 30% higher without four-phonon scattering, the same with one isotope of each element, and 1% lower by relaxation times, which treat every collision as resisting the flow. Tunnelling between modes gives 39% of it, or 0.24 W/(m K), which is left out of the shares of the heat above. Our own correction for the longest sound waves, which phono3py's mesh samples poorly, gives 4% of the conductivity. In grains of 100 nm, whose walls scatter every phonon, it is 0.60 W/(m K), or 97% as much. That includes 0.24 W/(m K) of tunnelling, which was calculated again with the walls' scattering added to the modes' widths. Of the heat in those grains, tunnelling aside, half is carried below 33 cm⁻¹ and nine tenths below 230, and the lowest three branches carry 56%. Tunnelling isn't calculated again for the mean values without four-phonon scattering and with one isotope of each element, but is held at 0.24 W/(m K).", "By the fitted force constants, the lowest optical mode at Γ is 41 cm⁻¹, moving the atoms mostly along b, with 97% of its kinetic energy on Tl; and the lowest mode of the waves that double the cell, at q = (1/2, 0, 0), is 19 cm⁻¹, moving the atoms mostly along b, with 91% of its kinetic energy on Tl. Under 40 cm⁻¹ the fit can be off by tens of cm⁻¹, and can hide a weak instability. A mode can be low because its atoms are heavy, so these shares needn't show which atom is held most loosely.", "At 600 K its phonons are strongly damped. Heat then also shifts their frequencies, which is left out, and can change the value by a third or more.", "A separate calculation of its harmonic spectrum, by frozen waves, found no imaginary mode at its own wavevectors.", "The remaining notes are on the crystal's structure and ground state.", "Its volume ends 6% smaller than in the measured structure from which it began. The calculation leaves out thermal and zero-point expansion."]}, "run_times": {"this_property": ["Drawing of randomly displaced supercells: 1 s on 4 vCPUs (Intel Xeon).", "r²SCAN+rVV10 single point, 44 runs: from 6 s (40 atoms, 6 k-points) to 11 s (40 atoms, 2×2×2 k-mesh) on 16 vCPUs (AMD EPYC), summing to 5.8 min.", "r²SCAN+rVV10 single point, 100 runs: from 7 s (24 atoms, 6 k-points) to 19 s (32 atoms, 2×2×2 k-mesh) on 4 vCPUs (AMD EPYC), summing to 22 min.", "r²SCAN DFPT permittivity and Born charges with their ground state (8 atoms, 54 k-points, further k-points of its own for the field's response): 27 s on 4 vCPUs (AMD EPYC).", "phono3py and FourPhonon, phonon Boltzmann transport with three-phonon scattering and randomly sampled four-phonon processes, after a fit of force constants to given forces (8 atoms, 1,573 three-phonon q-points): 6.6 min on 16 vCPUs (AMD EPYC).", "Together these used 4.8 vCPU-hours."]}}